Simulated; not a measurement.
{"formula": "Sr2Sc2O5", "space_group": "C2/m", "property": "elastic stiffness", "method": {"name": "r²SCAN, from the stresses under strains of about 1% with the atoms relaxed, at 0 K", "program": "dft", "known_error": "In our tests of r²SCAN on semiconductors and insulators without moments, the bulk modulus was typically 6% from the measured one (167 crystals), and the shear modulus 4%, mostly too high (57)."}, "notes": ["The constants are the independent ones, in Voigt's notation, with x along a and y in the plane of a and b.", "The first three moduli are a polycrystal's, as Hill's means of Reuss's and Voigt's bounds, and they give the sound speeds and the Debye temperature. The hydrostatic bulk modulus is a single crystal's, in the limit of zero pressure. The minimum conductivity is Cahill's estimate of what vibrations alone would carry in the same solid fully disordered, at high temperature, and isn't the crystal's.", "An elastically stable crystal can still have unstable vibrations.", "The remaining notes are on the crystal's structure and ground state.", "The gap in r²SCAN is typically 20 to 30% too narrow, by our tests."], "caution": "Some of these results are doubtful; see the notes after them.", "values": {"bulk_modulus_GPa": 87.7, "shear_modulus_GPa": 45.9, "young_modulus_GPa": 117, "poisson_ratio": 0.28, "elastically_stable": true, "elastic_constants_GPa": {"C11": 174, "C12": 90.0, "C13": 31.0, "C22": 231, "C23": 91.0, "C33": 140, "C44": 67.9, "C55": 18.8, "C66": 85.8, "C15": -20.7, "C25": -19.0, "C35": -22.4, "C46": 3.5}, "density_g_per_cm3": 4.32, "hydrostatic_bulk_modulus_GPa": 67.8, "bulk_modulus_bounds_GPa": [67.8, 108], "shear_modulus_bounds_GPa": [35.1, 56.7], "universal_anisotropy_index": 3.7, "bulk_over_shear_modulus": 1.91, "young_moduli_along_x_y_z_GPa": [126, 142, 89.5], "linear_compressibilities_along_x_y_z_per_TPa": [6.31, -0.08, 8.5], "longitudinal_sound_speed_km_per_s": 5.87, "transverse_sound_speed_km_per_s": 3.26, "mean_sound_speed_km_per_s": 3.63, "debye_temperature_K": 441, "minimum_lattice_thermal_conductivity_W_per_m_K": 1.1}, "structure": {"cell": {"a": 11.486, "b": 4.15, "c": 6.101, "beta": 114.1}, "sites": [["Sr", "4i", 0.3861, 0, 0.6888], ["Sc", "4i", 0.1429, 0, 0.8654], ["O", "2a", 0, 0, 0], ["O", "4i", 0.1483, 0, 0.5502], ["O", "4i", 0.3387, 0, 0.0712]], "relaxed_in": "r²SCAN", "starting_structure": "a calculated one from the Alexandria database"}, "ground_state": {"method": "r²SCAN", "program": "dft", "energy_above_hull_meV_per_atom": 92, "magnetic_order": "none"}, "notes_on_the_results": {"notes": ["The crystal is so anisotropic that its polycrystal's moduli are only a rough guide."]}, "run_times": {"this_property": ["r²SCAN relaxation in a fixed cell for the elastic constants (9 atoms, 147 k-points, 4 steps): 9 s on 16 vCPUs (AMD EPYC).", "r²SCAN relaxation in a fixed cell for the elastic constants, 7 runs (9 atoms, 147 k-points): from 12 s (5 steps) to 61 s (4 steps) on 4 vCPUs, summing to 3.8 min.", "Together these used 17 vCPU-minutes."]}}